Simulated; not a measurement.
{"formula": "Ca8AsP3I4", "space_group": "R-3m", "property": "point defect", "of": {"defect": "Mn on Ca's site", "site": ["Ca", "18h", 0.1648, 0.8352, 0.6026]}, "method": {"name": "HSE06 supercell at one k-point, with the atoms held where r²SCAN+rVV10 left them after a search in PBEsol, and corrected for its size", "program": "VASP 6.6.1, with our DFT code for the band gap and the permittivities, and pydefect 0.10.1 for the correction", "known_error": "Twelve levels of V to Ni in five semiconductors, none an oxide or halide, lay 0.2 eV too near the valence band on average and up to 0.75."}, "notes": ["Charges from +3 to −1 were calculated, in a supercell of 64 atoms whose images lie 12.4 Å apart. There, at one mean-value k-point, away from Γ, VASP relaxed 29 defect structures with PBEsol, and then, with r²SCAN+rVV10, the best at each charge that the defect held. A relaxation stops, often at its first step in the second functional, once it is predicted to gain under 4 meV more in the first or 8 meV in the second, and that gain is counted. One that runs out of steps may have up to 50 meV left. The size correction (after Kumagai and Oba) uses a static permittivity of 9.9 to 11.7 by axis. Of two sites it is on the one that is lowest at a charge of +3, by 0.00 eV in PBEsol. Its other charges were started only there, and on another site its levels may differ.", "Where Mn has a partly filled d or f shell, its levels are less sure, since its structures and spins come from semilocal functionals, and a hybrid too can misplace such a shell.", "Only the nearest neighbours are listed, so longer bonds may be left out.", "The remaining notes are on the crystal's structure and ground state.", "The gap in r²SCAN+rVV10 is typically 20 to 30% too narrow, by our tests."], "caution": "Some of these results are doubtful; see the notes after them.", "structure": {"cell": {"a": 8.6, "c": 22.118}, "sites": [["Ca", "6c", 0, 0, 0.2697], ["Ca", "18h", 0.1648, 0.8352, 0.6026], ["As", "3a", 0, 0, 0], ["P", "9e", 0.5, 0, 0], ["I", "3b", 0, 0, 0.5], ["I", "9d", 0.5, 0, 0.5]], "relaxed_in": "r²SCAN+rVV10", "starting_structure": "a calculated one from the Alexandria database"}, "values": {"host_band_gap_eV": 2.27, "stable_charges": [1, 0], "transition_levels": [{"charges": "+1/0", "above_valence_band_eV": 0.09, "below_conduction_band_eV": 2.18}]}, "ground_state": {"method": "r²SCAN+rVV10", "program": "our DFT code", "energy_above_hull_meV_per_atom": 1, "magnetic_order": "none"}, "notes_on_the_results": {"notes": ["VASP then ran HSE06 on five of the defect's structures and on the perfect cell, with the atoms held. Those are the states that were stable in r²SCAN or might become so, with any other spin that lay lowest in PBEsol but that neither of the two could hold, and the hybrid hasn't tested any other charge. The valence-band top is the perfect cell's highest level, moved by r²SCAN's step from its k-point to the true top, and the gap of 2.3 eV is HSE06's by our DFT code. These values leave out spin–orbit coupling, which narrows the ground state's gap by 0.06 eV.", "As the Fermi level rises through the gap, the defect's charge goes from +1 to 0. (+1/0) lies 0.09 eV above the valence-band top and 2.18 eV below the conduction-band bottom. No negative state was found to be stable in the gap (though the crossing (0/−1) lies only 0.34 eV inside the conduction band).", "Counting from the valence-band top, the study from r²SCAN+rVV10's energies, in the same gap, has (+1/0) at 0.34 eV.", "At a charge of +1, with four unpaired electrons and 92% of the atoms' spin on one Mn, it has 2 P at 2.35 Å and 1 As at 2.47 Å, where Ca had 2 P at 2.85 Å, 1 As at 2.88 Å and 3 I at 3.34 to 3.37 Å (of which 3 I are now 3.96 to 4.10 Å away), and lies 0.9 Å off the site. At a charge of 0, with five unpaired electrons and 98% of the atoms' spin on one Mn, it has 2 P at 2.44 Å and 1 As at 2.55 Å, where Ca had 2 P at 2.85 Å, 1 As at 2.88 Å and 3 I at 3.34 to 3.37 Å (of which 3 I are now 3.94 to 4.04 Å away), and lies 0.8 Å off the site.", "In HSE06 some of the charge is in a band at a charge of +3, so that state is left out.", "The level (+1/0) lies so near the valence-band top that the charge +1 may not be stable."]}, "run_times": {"this_property": ["Our DFT code, r²SCAN single point, 2 runs (16 atoms): 11 s (25 k-points) and 24 s (108 k-points) on 4 vCPUs (Intel Xeon).", "Our DFT code, r²SCAN single point with band energies (16 atoms, 25 k-points, bands at 35 k-points): 10 s on 16 vCPUs (Intel Xeon).", "Our DFT code, r²SCAN single point with band energies, 2 runs (16 atoms): 10 s (25 k-points, bands at 3 k-points) and 22 s (50 k-points, bands at 4 k-points) on 4 vCPUs (Intel Xeon).", "Our DFT code, HSE06 single point (16 atoms, 25 k-points): 54 s on 16 vCPUs (Intel Xeon).", "Our DFT code, r²SCAN DFPT Γ-point phonons, permittivity and Born charges with their ground state (16 atoms, 50 k-points, further k-points of its own for the field's response): 1.8 min on 16 vCPUs (Intel Xeon).", "pydefect, finite-size charge corrections, 34 runs: 2 to 3 s each on 4 vCPUs, summing to 69 s.", "Its runs, timed or not, include those on the perfect crystal, and the semilocal search for the defect's structures."]}}